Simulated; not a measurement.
{"material": "amorphous SiO₂/largely crystalline HfO₂ with an oxide layer of 75% P and 25% Ta", "family": "dipole layers between amorphous silica and largely crystalline hafnia", "design": {"dopant": "Ta", "codopant": "P", "share": 75}, "added_cations_1e14_per_cm2": {"P": 5.44, "Ta": 1.81}, "method": "Learned potentials made this structure. NEP89 quenched the two films, and PET-MAD relaxed them, and then, with every mass set to 25 u, melted the middle of the stack at 5000 K, held it at 3200 K for 4.5 ps, cooled it to 1400 K in 9 ps and then to 100 K, and relaxed it. r²SCAN at 500 eV (PAW, Γ point, dipole correction) then relaxed it for up to 12 steps, towards 0.12 eV/Å. Atoms tagged 0 stayed where the potentials put them, and those tagged 2 moved as one body. The undoped stacks' and crystalline oxides' values were calculated beforehand in the DFT code, with the same PAW files. A threshold shift is the vacuum step of a blank, which is the same stack with a layer of HfO₂, less this stack's. In trials with P alone, no chain of bonds joined the silica to the hafnia in 3 of 16 cells. The shift of such a cell is that of two separate faces with the oxide between them, and not of a bonded gate stack.", "check_against_measurements": "This method missed its check: for six elements, differences between mean shifts were 0.32 V off, where 0.25 was allowed and predicting no change gives 0.44. That supports a large change's direction, and not its size. The other quantities are unchecked.", "limits": "There is no silicon channel, gate metal or fixed charge, and the layer was put at the interface by hand. The potentials have no explicit long-range electrostatics. PET-MAD's energies favour large dipoles more than r²SCAN's do, so it probably exaggerates differences between layers. The slab's free faces can set its gap. The melt's height is fixed by an assumed volume for each oxide, which the added thickness mostly repeats.", "note": "This is one small glass. Its step scatters from glass to glass by 0.6 to 1.2 V, depending on the layer, so only the mean of many is a prediction. A state's shares are as the DFT code divides it among the atoms, and another division would give other shares.", "zero_of_the_shifts": "The blank only adds HfO₂ to HfO₂, which should shift nothing, yet its vacuum step lies 0.26 ± 0.05 V from that of the stack with no layer, for an unknown cause. So the zero of these shifts is unsure by about that much, and those from the blank were mostly more negative than the measured ones.", "r2SCAN": {"vacuum_step_hafnia_less_silica_eV": 0.594, "slab_gap_eV": 3.227, "highest_filled_state_shares": {"O": 0.95, "Si": 0.0, "Hf": 0.05, "P": 0.0, "Ta": 0.0}, "lowest_empty_state_shares": {"O": 0.68, "Si": 0.3, "Hf": 0.0, "P": 0.02, "Ta": 0.0}, "threshold_shift_V": -2.056, "largest_force_left_eV_per_angstrom": 0.119, "dopants": {"P": {"effective_coordination_number": 3.85, "oxygen_bond_angstrom": 1.536, "share_of_its_oxygens_on_Si": 0.22, "share_of_its_oxygens_on_Hf": 0.43}, "Ta": {"effective_coordination_number": 5.01, "oxygen_bond_angstrom": 1.928, "share_of_its_oxygens_on_Si": 0.09, "share_of_its_oxygens_on_Hf": 0.45}}, "Si_O_Si_bridges": 45, "oxygens_on_one_Si": 6, "O_O_bonds": 0}, "structure_from_the_learned_potentials": {"cell_angstrom": [10.5, 10.5, 30.0], "elements": "O Si O O O O O O O O O O O Si Si Si O O Si Si O O O O Si Si O Si Si O Si O Si O O O O Si O Si Si O O O Si O O O O O Si O O O O O O O Si O Si O Si O O Si Si Si Si O O O Hf O O Hf Hf O O O O O O O O O O O O Hf O O O Hf O Hf O O O O O O Hf O Hf O O Hf Hf Hf O O Hf O O O Hf Hf O O O O Hf O Hf Hf O Hf O Hf O Hf O O Hf Hf O O O Hf O O O Hf O O P O O Ta P P O O O O O O O O O P O P O O O Ta O O P O", "tags": "0110011100010000110011011111000110010011100000101001011000011110001100111112112222211121222111121121222111221121222211221121212211222112221112121111111111111111111111111111", "positions_angstrom": [[9.02, 7.674, 6.004], [8.364, 8.017, 12.171], [3.356, 7.595, 10.408], [6.569, 7.898, 8.614], [5.704, 0.952, 7.655], [2.833, 9.162, 12.429], [7.138, 6.999, 12.468], [2.587, 1.9, 9.572], [7.184, 9.766, 6.066], [5.627, 4.313, 5.438], [6.888, 3.154, 7.322], [0.978, 2.97, 11.298], [9.786, 10.264, 5.963], [10.114, 6.482, 6.342], [3.222, 9.884, 6.284], [6.782, 3.162, 5.694], [9.822, 7.444, 12.542], [1.896, 6.701, 12.977], [4.653, 4.762, 6.703], [9.652, 3.538, 5.978], [5.717, 6.245, 10.385], [0.91, 6.59, 10.591], [3.261, 10.345, 7.836], [5.617, 2.187, 9.737], [5.668, 6.439, 12.019], [2.328, 6.429, 9.807], [2.027, 9.838, 10.081], [0.519, 6.44, 12.17], [9.175, 4.836, 8.6], [6.327, 1.685, 5.204], [5.993, 0.391, 6.131], [6.92, 10.303, 9.535], [3.274, 9.178, 10.884], [0.166, 2.249, 5.837], [3.303, 5.57, 6.279], [10.364, 4.964, 12.473], [5.41, 5.811, 7.669], [2.508, 6.942, 6.696], [4.584, 10.204, 10.682], [4.686, 3.585, 12.98], [7.659, 8.923, 9.239], [2.224, 7.022, 8.288], [3.272, 8.268, 6.203], [9.987, 6.098, 7.934], [8.67, 9.215, 6.494], [1.891, 0.118, 5.662], [8.339, 8.369, 10.591], [4.352, 3.371, 7.54], [8.625, 2.922, 12.012], [10.084, 5.055, 5.531], [0.534, 0.724, 6.366], [9.653, 4.281, 10.023], [1.067, 7.062, 5.984], [6.212, 2.804, 13.107], [5.303, 4.982, 12.558], [8.748, 9.251, 8.116], [8.274, 3.358, 5.122], [9.363, 3.619, 7.561], [5.638, 2.512, 8.128], [3.661, 3.043, 11.806], [5.866, 0.662, 10.346], [4.559, 7.351, 12.775], [10.056, 3.744, 11.47], [4.597, 10.316, 5.564], [0.81, 0.624, 7.995], [6.348, 6.304, 8.869], [2.491, 3.178, 10.623], [3.078, 7.799, 13.295], [2.168, 0.381, 8.885], [7.698, 5.417, 8.864], [8.122, 1.266, 13.737], [2.653, 4.766, 10.001], [0.41, 7.682, 19.364], [5.409, 6.406, 19.133], [5.447, 9.192, 18.924], [1.993, 0.834, 24.445], [1.757, 10.443, 20.722], [3.65, 6.097, 20.906], [3.742, 7.233, 24.877], [3.742, 10.04, 24.817], [7.241, 10.042, 24.825], [7.244, 1.983, 24.876], [3.742, 4.79, 24.823], [3.625, 0.913, 20.731], [9.257, 6.506, 19.166], [2.118, 8.891, 19.458], [8.982, 4.837, 22.869], [7.083, 1.102, 21.031], [8.991, 7.558, 23.061], [8.991, 0.836, 24.447], [5.491, 10.085, 22.864], [8.151, 0.68, 18.953], [3.703, 3.583, 21.173], [5.567, 10.226, 20.828], [0.094, 0.955, 20.738], [1.992, 6.085, 24.45], [0.194, 8.931, 21.205], [8.641, 10.079, 15.424], [8.981, 10.086, 22.863], [0.214, 3.819, 21.273], [7.24, 4.793, 24.831], [5.491, 4.837, 22.868], [5.493, 0.835, 24.449], [7.253, 3.686, 21.224], [5.519, 5.06, 20.745], [4.06, 8.801, 21.19], [3.742, 1.981, 24.875], [0.243, 3.421, 23.349], [1.591, 4.467, 17.392], [1.903, 4.936, 20.75], [1.99, 4.832, 22.867], [0.404, 6.33, 20.989], [3.744, 8.67, 23.346], [1.993, 2.306, 23.058], [5.492, 7.558, 23.064], [1.99, 10.081, 22.862], [3.769, 7.575, 19.528], [9.172, 5.183, 20.83], [0.24, 10.04, 24.815], [0.243, 7.233, 24.875], [5.488, 3.544, 19.34], [1.826, 6.094, 18.864], [0.243, 8.67, 23.345], [0.946, 8.12, 17.207], [7.242, 3.426, 23.352], [8.972, 10.281, 20.729], [7.244, 7.234, 24.878], [3.743, 3.422, 23.349], [2.07, 3.61, 19.176], [7.209, 2.462, 19.535], [0.244, 1.981, 24.874], [8.991, 6.087, 24.452], [5.495, 2.308, 23.063], [7.218, 9.024, 21.16], [7.335, 6.867, 18.668], [5.493, 6.086, 24.453], [8.992, 2.31, 23.061], [0.241, 4.791, 24.82], [7.299, 6.128, 20.679], [3.701, 2.463, 19.431], [3.65, 3.603, 17.056], [1.992, 7.555, 23.06], [7.638, 5.3, 17.481], [7.242, 8.675, 23.349], [2.922, 8.194, 14.834], [1.199, 2.536, 16.793], [8.638, 4.138, 17.655], [4.148, 10.2, 17.005], [6.649, 0.016, 17.036], [8.594, 10.05, 17.469], [3.91, 4.459, 15.764], [7.692, 10.217, 14.239], [6.241, 10.108, 14.323], [8.819, 3.869, 19.232], [2.028, 1.031, 18.631], [5.08, 5.336, 15.705], [10.014, 4.536, 17.122], [9.543, 9.211, 19.025], [7.847, 8.328, 17.451], [1.852, 0.152, 16.27], [5.351, 1.098, 18.808], [1.217, 1.107, 17.288], [10.265, 0.623, 17.404], [5.38, 10.336, 17.832], [3.649, 7.68, 17.517], [3.953, 3.486, 14.419], [7.938, 2.843, 17.315], [2.538, 8.783, 16.578], [8.302, 9.385, 13.053], [6.882, 1.04, 11.614], [7.45, 2.061, 12.603], [2.478, 5.134, 15.695]]}, "structure_after_r2SCAN": {"cell_angstrom": [10.5, 10.5, 30.0], "elements": "O Si O O O O O O O O O O O Si Si Si O O Si Si O O O O Si Si O Si Si O Si O Si O O O O Si O Si Si O O O Si O O O O O Si O O O O O O O Si O Si O Si O O Si Si Si Si O O O Hf O O Hf Hf O O O O O O O O O O O O Hf O O O Hf O Hf O O O O O O Hf O Hf O O Hf Hf Hf O O Hf O O O Hf Hf O O O O Hf O Hf Hf O Hf O Hf O Hf O O Hf Hf O O O Hf O O O Hf O O P O O Ta P P O O O O O O O O O P O P O O O Ta O O P O", "tags": "0110011100010000110011011111000110010011100000101001011000011110001100111112112222211121222111121121222111221121222211221121212211222112221112121111111111111111111111111111", "positions_angstrom": [[9.02, 7.674, 6.004], [8.427, 7.966, 12.121], [3.388, 7.602, 10.368], [6.569, 7.898, 8.614], [5.704, 0.952, 7.655], [2.861, 9.121, 12.412], [7.21, 6.94, 12.426], [2.618, 1.893, 9.527], [7.184, 9.766, 6.066], [5.627, 4.313, 5.438], [6.888, 3.154, 7.322], [1.03, 2.96, 11.244], [9.786, 10.264, 5.963], [10.114, 6.482, 6.342], [3.222, 9.884, 6.284], [6.782, 3.162, 5.694], [9.882, 7.416, 12.517], [1.976, 6.65, 12.927], [4.653, 4.762, 6.703], [9.652, 3.538, 5.978], [5.725, 6.228, 10.364], [0.942, 6.567, 10.575], [3.261, 10.345, 7.836], [5.648, 2.18, 9.726], [5.73, 6.402, 12.0], [2.36, 6.422, 9.804], [2.038, 9.839, 10.079], [0.579, 6.408, 12.161], [9.175, 4.836, 8.6], [6.327, 1.685, 5.204], [5.993, 0.391, 6.131], [6.928, 10.274, 9.534], [3.294, 9.174, 10.873], [0.166, 2.249, 5.837], [3.303, 5.57, 6.279], [10.425, 4.935, 12.454], [5.41, 5.811, 7.669], [2.508, 6.942, 6.696], [4.598, 10.211, 10.678], [4.767, 3.531, 12.913], [7.671, 8.901, 9.24], [2.224, 7.022, 8.288], [3.272, 8.268, 6.203], [9.987, 6.098, 7.934], [8.67, 9.215, 6.494], [1.891, 0.118, 5.662], [8.39, 8.28, 10.532], [4.352, 3.371, 7.54], [8.696, 2.894, 11.957], [10.084, 5.055, 5.531], [0.534, 0.724, 6.366], [9.684, 4.287, 10.008], [1.067, 7.062, 5.984], [6.314, 2.803, 13.054], [5.335, 4.941, 12.483], [8.748, 9.251, 8.116], [8.274, 3.358, 5.122], [9.363, 3.619, 7.561], [5.638, 2.512, 8.128], [3.734, 3.006, 11.728], [5.89, 0.653, 10.345], [4.628, 7.338, 12.706], [10.11, 3.728, 11.446], [4.597, 10.316, 5.564], [0.81, 0.624, 7.995], [6.348, 6.304, 8.869], [2.542, 3.17, 10.589], [3.152, 7.753, 13.258], [2.168, 0.381, 8.885], [7.698, 5.417, 8.864], [8.226, 1.237, 13.672], [2.701, 4.761, 9.97], [0.62, 7.483, 19.216], [5.654, 6.21, 18.974], [5.726, 8.977, 18.773], [2.235, 0.646, 24.272], [2.004, 10.238, 20.546], [3.879, 5.904, 20.727], [3.984, 7.045, 24.704], [3.984, 9.852, 24.645], [7.482, 9.854, 24.652], [7.485, 1.795, 24.703], [3.984, 4.602, 24.65], [3.855, 0.723, 20.558], [9.486, 6.308, 18.99], [2.363, 8.711, 19.198], [9.224, 4.649, 22.696], [7.319, 0.924, 20.872], [9.233, 7.37, 22.889], [9.233, 0.648, 24.275], [5.732, 9.897, 22.691], [8.376, 0.491, 18.796], [3.934, 3.393, 21.002], [5.817, 10.044, 20.674], [0.346, 0.754, 20.576], [2.234, 5.896, 24.277], [0.458, 8.738, 21.016], [8.813, 9.964, 15.253], [9.223, 9.897, 22.69], [0.444, 3.624, 21.087], [7.482, 4.604, 24.658], [5.733, 4.648, 22.695], [5.735, 0.647, 24.276], [7.502, 3.504, 21.04], [5.761, 4.867, 20.576], [4.274, 8.631, 21.011], [3.984, 1.793, 24.702], [0.485, 3.233, 23.177], [1.776, 4.295, 17.263], [2.124, 4.739, 20.59], [2.232, 4.644, 22.694], [0.626, 6.14, 20.841], [3.986, 8.482, 23.174], [2.235, 2.118, 22.885], [5.734, 7.37, 22.891], [2.231, 9.893, 22.689], [4.034, 7.382, 19.376], [9.402, 4.988, 20.665], [0.482, 9.852, 24.642], [0.485, 7.045, 24.702], [5.718, 3.347, 19.177], [1.994, 5.876, 18.706], [0.485, 8.482, 23.172], [1.085, 7.896, 17.065], [7.484, 3.238, 23.179], [9.217, 10.103, 20.574], [7.486, 7.046, 24.705], [3.985, 3.233, 23.176], [2.296, 3.411, 19.012], [7.433, 2.275, 19.368], [0.486, 1.793, 24.701], [9.233, 5.899, 24.28], [5.736, 2.12, 22.89], [7.463, 8.837, 20.982], [7.575, 6.7, 18.504], [5.735, 5.898, 24.28], [9.234, 2.121, 22.888], [0.483, 4.603, 24.648], [7.535, 5.943, 20.506], [3.926, 2.276, 19.281], [3.882, 3.516, 16.934], [2.234, 7.367, 22.887], [7.854, 5.114, 17.32], [7.484, 8.487, 23.176], [3.066, 8.089, 14.793], [1.451, 2.355, 16.606], [8.843, 3.942, 17.478], [4.352, 9.998, 16.919], [6.865, -0.191, 16.882], [8.814, 9.863, 17.324], [4.085, 4.367, 15.649], [7.802, 10.17, 14.146], [6.352, 10.081, 14.236], [9.046, 3.675, 19.043], [2.229, 0.852, 18.471], [5.257, 5.226, 15.487], [10.214, 4.329, 16.924], [9.75, 9.017, 18.865], [8.094, 8.127, 17.237], [2.051, -0.049, 16.134], [5.592, 0.894, 18.663], [1.43, 0.935, 17.128], [10.47, 0.465, 17.242], [5.611, 10.132, 17.701], [3.864, 7.432, 17.373], [4.045, 3.355, 14.332], [8.147, 2.648, 17.125], [2.706, 8.592, 16.567], [8.347, 9.386, 12.892], [6.939, 1.032, 11.574], [7.533, 2.035, 12.564], [2.661, 5.041, 15.592]]}, "run_times": ["melt and quench of 2 cells with the learned potential PET-MAD, 64 runs (172 atoms): 2,113 to 5,304 s each on 4 vCPUs (AMD EPYC, Intel Xeon).", "r²SCAN relaxation, 128 runs (172 atoms): 117 to 1,075 s each on 16 vCPUs (AMD EPYC, Intel Xeon).", "HSE06 single point, 4 runs (172 atoms): 440 to 732 s each on 16 vCPUs (AMD EPYC, Intel Xeon)."]}